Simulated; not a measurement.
{"material": "amorphous Hf₄₄La₂₉Zr₂₇ oxide", "family": "amorphous high-κ oxides", "design": {"base": "Hf", "second": "Zr", "second_percent": 27, "third": "La", "third_percent": 29, "fourth": null, "fourth_percent": 0, "nitrogen": 0}, "nominal_atomic_percent": {"Hf": 15.41, "La": 10.16, "O": 64.97, "Zr": 9.46}, "method": "One cell of this glass, which learned potentials quenched from the melt and DFT then relaxed. One cell's values scatter about the glass's. Springs kept the hot anions from pairing. So fast a quench leaves more disorder than a real glass has, and the composition may really crystallise or unmix. VASP then calculated the cells in r²SCAN+rVV10 at one k-point, without spin. A cell counts as relaxed if no force is over 0.15 eV/Å. A learned potential proposes how the ions follow a strain or a field, and directions in which it slides are pinned. That can leave one cell's modulus a fifth too high. The moduli are Voigt's averages, an upper bound. Neighbours are counted within 1.32 times the cation's usual distance to its three nearest anions, and their means are over the cations. The mean bond length averages each kind of bond's median. The formation energy is from the elements' crystals and molecules, whose runs had their own cutoff and k-meshes, with no correction. The electrons' responses are plain r²SCAN's. The spectrum is of independent electrons on a finer mesh, with the empty bands raised by HSE06's shift. Tauc's line is fitted where α is 30,000 to 200,000 per cm, and no gap is given where it ends well below the cells' lowest transitions. The index is at 633 nm, from ε∞ in a finite field, with that spectrum's dispersion.", "check_against_measurements": {"summary": "Against measurements on dense films and bulk glasses of oxides and oxynitrides, this method's mean error, and its root-mean-square error in a change, were: density 1% low and 5% (45 cases); Young's modulus 18% low and 21% (29 cases); index 1% high and 3% (34 cases); dielectric constant κ 3% low and 37% (76 cases); Tauc gap 13% low and 23% (31 cases, and 1 with no value). Over amorphous materials of all sorts, they were 1% high and 2% for 50 bond lengths, and 1% high and 13% for 53 coordination numbers. No formation energy or thermal conductivity was compared.", "properties": {"density": {"bar": "met", "least_change_taken_as_resolved": "12%"}, "Young's modulus": {"bar": "missed, with an error in a change of 21% (23% among films), against a bar of 11% and 64% for predicting no change", "least_change_taken_as_resolved": "26%"}, "refractive index": {"bar": "missed, with an error in a change of 4.1% among films, against a bar of 3.5% and 19% for predicting no change", "least_change_taken_as_resolved": "7%"}, "dielectric constant κ": {"bar": "missed, with an error in a change of 37% (45% among films), against a bar of 15% and 90% for predicting no change", "least_change_taken_as_resolved": "57%"}, "Tauc gap": {"bar": "missed, with an error in a change of 23%, against a bar of 9% and 39% for predicting no change", "least_change_taken_as_resolved": "26%"}, "mean bond length": {"bar": "missed, with an error in a change of 2.7% among films, against a bar of 2% and 22% for predicting no change", "least_change_taken_as_resolved": "4%"}, "mean coordination number": {"bar": "missed, with an error in a change of 13% (15% among films), against a bar of 10% and 69% for predicting no change", "least_change_taken_as_resolved": "17%"}}}, "atoms_in_the_cell": {"Hf": 15, "La": 10, "O": 63, "Zr": 9}, "density_g_per_cm3": 7.286, "youngs_modulus_gpa": 106.024, "mean_coordination": 6.588, "mean_bond_length_angstrom": 2.242, "formation_energy_ev_per_atom": -3.717, "bulk_modulus_gpa": 92.126, "shear_modulus_gpa": 40.523, "failures": [], "structure_from_the_learned_potential": {"cubic_cell_side_angstrom": 11.045, "positions_angstrom": {"Hf": [[6.791, 10.722, 6.018], [0.777, 0.694, 5.761], [2.347, 1.465, 2.752], [4.082, 9.446, 0.476], [9.625, 5.328, 0.644], [0.472, 4.156, 5.615], [6.128, 2.578, 8.74], [0.194, 8.05, 0.488], [2.188, 5.363, 0.076], [0.955, 10.984, 0.167], [6.808, 3.942, 0.788], [0.654, 6.012, 3.034], [7.91, 8.053, 7.226], [7.806, 8.047, 11.042], [3.817, 0.414, 8.77]], "La": [[6.406, 2.305, 3.647], [9.885, 5.814, 8.42], [10.346, 2.529, 2.713], [0.501, 2.547, 9.022], [2.169, 9.195, 3.363], [8.029, 5.742, 3.921], [2.284, 8.153, 8.917], [3.495, 4.442, 7.309], [9.464, 10.098, 3.414], [7.497, 0.475, 0.368]], "O": [[8.754, 0.913, 2.269], [2.089, 9.111, 0.062], [10.174, 4.289, 10.068], [7.354, 9.499, 4.437], [0.198, 9.408, 9.776], [5.629, 4.558, 8.416], [5.061, 10.981, 7.115], [4.22, 2.293, 7.869], [1.879, 5.449, 4.595], [6.386, 2.159, 1.441], [7.23, 1.7, 7.368], [1.54, 7.32, 1.791], [5.563, 10.397, 1.469], [7.858, 3.667, 5.037], [10.309, 4.863, 4.051], [10.006, 6.825, 1.999], [7.916, 9.171, 1.617], [1.655, 3.151, 3.787], [4.088, 9.584, 9.477], [0.426, 0.447, 3.632], [2.411, 0.352, 7.127], [9.596, 7.168, 10.556], [4.337, 8.952, 4.415], [5.762, 7.839, 0.018], [10.046, 3.817, 7.179], [8.632, 4.028, 1.849], [7.327, 7.048, 8.866], [4.418, 5.864, 5.174], [10.077, 8.24, 7.736], [4.086, 8.193, 2.03], [0.962, 6.615, 10.141], [7.6, 5.95, 0.512], [4.15, 6.821, 7.945], [3.573, 6.756, 10.559], [5.227, 4.954, 11.043], [8.267, 10.034, 7.229], [7.441, 3.025, 10.164], [10.317, 0.721, 10.179], [2.306, 8.175, 6.324], [4.383, 3.138, 5.32], [8.71, 6.796, 5.953], [3.244, 5.332, 2.004], [5.44, 1.05, 9.844], [0.234, 7.774, 4.114], [10.976, 9.749, 1.519], [0.992, 1.712, 1.233], [5.874, 4.681, 2.662], [2.169, 0.815, 9.85], [1.681, 2.964, 6.699], [10.438, 0.929, 7.438], [2.636, 0.479, 4.567], [0.525, 4.762, 1.36], [6.36, 7.229, 2.927], [8.179, 0.863, 5.05], [3.971, 2.56, 2.755], [0.082, 9.898, 5.748], [6.114, 8.477, 6.52], [5.451, 0.499, 4.645], [2.817, 10.8, 1.675], [10.575, 2.311, 5.138], [0.58, 5.929, 6.864], [2.297, 4.144, 9.6], [8.27, 9.675, 9.894]], "Zr": [[5.932, 9.161, 3.065], [5.022, 6.357, 1.597], [0.306, 7.869, 6.079], [9.831, 10.336, 8.68], [3.971, 1.2, 5.905], [4.316, 7.648, 5.947], [8.817, 2.392, 6.246], [5.421, 6.313, 9.465], [3.514, 4.29, 3.795]]}}, "structure_relaxed_by_dft": {"cubic_cell_side_angstrom": 11.035, "positions_angstrom": {"Hf": [[6.766, 10.695, 6.021], [0.79, 0.712, 5.749], [2.356, 1.465, 2.726], [4.066, 9.381, 0.461], [9.611, 5.321, 0.662], [0.468, 4.161, 5.623], [6.106, 2.584, 8.73], [0.192, 8.043, 0.508], [2.184, 5.368, 0.079], [0.958, 10.966, 0.175], [6.788, 3.939, 0.789], [0.696, 5.987, 3.036], [7.916, 8.054, 7.237], [7.786, 8.033, 11.026], [3.81, 0.404, 8.764]], "La": [[6.468, 2.281, 3.638], [9.895, 5.813, 8.435], [10.356, 2.55, 2.71], [0.492, 2.538, 9.029], [2.159, 9.2, 3.392], [8.028, 5.72, 3.934], [2.242, 8.141, 8.891], [3.49, 4.449, 7.267], [9.447, 10.116, 3.415], [7.475, 0.48, 0.362]], "O": [[8.706, 0.945, 2.295], [2.072, 9.093, 0.065], [10.155, 4.278, 10.076], [7.336, 9.485, 4.431], [0.18, 9.395, 9.795], [5.608, 4.56, 8.406], [5.032, 10.949, 7.107], [4.213, 2.28, 7.854], [1.897, 5.42, 4.62], [6.351, 2.158, 1.423], [7.214, 1.701, 7.369], [1.562, 7.297, 1.78], [5.536, 10.371, 1.437], [7.879, 3.653, 5.045], [10.324, 4.853, 4.05], [10.028, 6.803, 2.01], [7.894, 9.171, 1.609], [1.657, 3.165, 3.716], [4.059, 9.553, 9.447], [0.443, 0.473, 3.614], [2.401, 0.341, 7.118], [9.575, 7.146, 10.567], [4.342, 8.978, 4.415], [5.746, 7.833, 0.016], [10.053, 3.805, 7.195], [8.601, 4.022, 1.865], [7.325, 7.033, 8.873], [4.413, 5.902, 5.14], [10.082, 8.252, 7.749], [4.086, 8.166, 2.047], [0.94, 6.604, 10.132], [7.578, 5.956, 0.553], [4.115, 6.811, 7.922], [3.558, 6.777, 10.548], [5.221, 4.967, 11.027], [8.261, 10.031, 7.225], [7.43, 3.019, 10.157], [10.294, 0.726, 10.166], [2.286, 8.175, 6.299], [4.4, 3.161, 5.326], [8.761, 6.832, 5.94], [3.236, 5.32, 1.992], [5.433, 1.045, 9.828], [0.263, 7.749, 4.092], [10.966, 9.74, 1.539], [0.988, 1.718, 1.212], [5.853, 4.662, 2.67], [2.149, 0.801, 9.83], [1.697, 2.919, 6.634], [10.417, 0.928, 7.411], [2.637, 0.494, 4.556], [0.52, 4.747, 1.354], [6.376, 7.212, 2.918], [8.194, 0.84, 5.064], [3.996, 2.536, 2.761], [0.1, 9.886, 5.703], [6.124, 8.48, 6.529], [5.453, 0.531, 4.665], [2.796, 10.772, 1.669], [10.576, 2.321, 5.126], [0.603, 5.928, 6.878], [2.289, 4.158, 9.578], [8.242, 9.657, 9.869]], "Zr": [[5.933, 9.146, 3.04], [5.03, 6.349, 1.604], [0.275, 7.861, 6.061], [9.813, 10.329, 8.679], [3.961, 1.219, 5.906], [4.305, 7.671, 5.944], [8.829, 2.356, 6.264], [5.389, 6.323, 9.442], [3.544, 4.268, 3.77]]}}, "run_times": ["melt and quench on the learned potential PET-MAD-S 1.6 (with VASP's single points, to correct its pressure), 6 runs (97 to 100 atoms): 8,115 to 10,746 s each on 4 vCPUs (AMD EPYC).", "r²SCAN+rVV10 relaxation in VASP, 6 runs (97 to 100 atoms): 599 to 1,618 s each on 16 vCPUs (AMD EPYC, Intel Xeon).", "r²SCAN response to a field in VASP, 4 runs (97 to 100 atoms): 1,541 to 3,528 s each on 16 vCPUs (AMD EPYC, Intel Xeon).", "r²SCAN+rVV10 force constants in VASP, 4 runs (97 to 100 atoms): 793 to 1,301 s each on 16 vCPUs (AMD EPYC, Intel Xeon).", "r²SCAN+rVV10 elastic constants in VASP, 5 runs (97 to 100 atoms): 1,467 to 2,037 s each on 16 vCPUs (AMD EPYC, Intel Xeon).", "HSE06 levels in VASP, 4 runs (97 to 100 atoms): 359 to 1,013 s each on 16 vCPUs (AMD EPYC).", "r²SCAN optical spectrum in VASP, 4 runs (97 to 100 atoms): 719 to 1,561 s each on 16 vCPUs (AMD EPYC).", "r²SCAN+rVV10 elastic constants in VASP, with no result: 3,782 s on 16 vCPUs (AMD EPYC)."]}